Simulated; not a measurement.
{"formula": "Sc6CoSe2", "space_group": "P-62m", "property": "magnetic ground state among collinear orders", "method": {"name": "r²SCAN", "program": "dft", "known_error": "On metals of V to Ni other than oxides and halides in our tests, it told rightly whether a magnet has a net moment or is an antiferromagnet in 82 of 96, made strong magnets' net moments 14% too large on average, and gave moments to 13 of 22 that have no magnetic order. Its competing phases and elements may have used any of our builds. Put on one zero, their energies agreed within 0.13 meV per atom in nine of ten, but about one magnetic run in fifty ended in another state."}, "notes": ["The moments are spins alone, and a site's is that within a sphere whose radius is about 0.4 of its atom's shortest bond.", "A label such as Sc1 counts that element's sites, in the structure's order.", "Plain r²SCAN's moments in the antiferromagnetic metals that we tested were about right where the measured ones are large, but 1 to 2 μB too high where those are about 2 μB or less. Plain r²SCAN also gives moments, small or large, to many metals that have no magnetic order."], "caution": "Some of these results are doubtful; see the notes after them.", "structure": {"cell": {"a": 7.427, "c": 3.695}, "sites": [["Sc", "3f", 0.4005, 0, 0], ["Sc", "3g", 0.7581, 0, 0.5], ["Co", "1a", 0, 0, 0], ["Se", "2d", "1/3", "2/3", 0.5]], "relaxed_in": "r²SCAN", "starting_structure": "a calculated one from the Open Quantum Materials Database"}, "values": {"magnetic_order": "antiferromagnetic", "kind_of_order_is_decided_in_this_method": true, "net_moment_μB_per_formula_unit": 0.0, "site_moments_μB": {"Sc1": [0.24, -0.24], "Sc2": [0.09, -0.09, 0.0], "Co": [0.97, -0.97]}, "list_of_orders": [{"order": "parallel spins (0.7 μB on Co)", "energy_meV_per_magnetic_atom": 0}, {"order": "the ground state's order (spins opposed in half of the Co–Co pairs at 3.68 Å and none at 7.43 Å)", "energy_meV_per_magnetic_atom": 0.2}, {"order": "spins opposed in none of the Co–Co pairs at 3.68 Å and 2/3 at 7.43 Å", "energy_meV_per_magnetic_atom": 0.6}, {"order": "spins opposed in half of the Co–Co pairs at 3.68 Å and 2/3 at 7.43 Å (0.7 μB on Co)", "energy_meV_per_magnetic_atom": 12.5}]}, "ground_state": {"method": "r²SCAN", "program": "dft", "energy_above_hull_meV_per_atom": 61}, "notes_on_the_results": {"notes": ["By their coarse meshes of k-points, the list's energies can be several meV off.", "Spins are opposed in half of the Co–Co pairs at 3.69 Å. The spins form (001) layers 3.7 Å apart, two up and two down.", "This is the lowest state found from seven collinear starts. The list's distances and energies, per Co, are from rougher runs with fewer k-points, on the structure relaxed from parallel spins. With the two compared states relaxed and with the full k-points, this state lies 23 meV per Co below parallel spins. The list leaves out the state without moments, which lies at +33.", "In its magnetic order, a distortion shifts atoms by up to 0.08 Å, which is averaged out in the structure that is given."]}}